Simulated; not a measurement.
{"subject": "A step of wet etching: the Si–N bond of Si(OH)₂F–NHSiH₃, attacked in water by OH⁻, with 3 further water molecules", "context": "The cluster is a free molecule that stands for one site of silicon nitride, with no lattice to hold it. The etchant is met in TMAH, KOH and ammonia baths. Clusters and etchants are crossed systematically, so this needn't be a workable etch, and one step's rate isn't a film's etch rate.", "cluster_smiles": "O[Si:1](O)(F)[NH:2][SiH3]", "etchant_smiles": "[OH-:3]", "numbered_atoms": "1 is the centre, 2 leaves it, and 3 or an atom like it attacks. Protons on N, O, S and halogens are free to move, so the names are of the starting forms.", "total_charge": -1, "method": {"search": "A learned potential (OrbMol-v2), with a correction for the solvent that we fitted to DFT, searched at random for the complexes, intermediates and saddles, with protons passing directly or by way of the other molecules. It kept only paths on which the named etchant breaks the named bond, though a water may bind the centre too, and which leave the cluster's other bonds whole. So an attack by another of the molecules, on another bond or on a capping group may be faster. Most of that search ran on a quicker network that we taught to copy the potential, which then refined the lowest. All structures are closed shells, so no path by way of radicals, or of the solid's own electrons and holes, was searched.", "structures_and_vibrations": "B3LYP-D4 in PySCF, in a C-PCM continuum of water with SMD's radii (but at least 2 Å for metals), then converged the lowest candidates, followed each saddle downhill to both its ends by relaxations in short steps, and gave the vibrations, by differences of its forces. Its basis is def2-SVP on H to F, and def2-TZVP on heavier atoms without the main groups' f functions, with diffuse functions on N, chalcogens and halogens. Every structure, vibration and energy here is from DFT or beyond. ", "energies": "Final energies are single points by PySCF, in the def2-TZVPD basis with density fitting, in SMD's continuum of water at 25 °C, with SMD18's radii for Br and I and at least 2 Å for each metal. Elements past Kr have def2's scalar-relativistic core potentials, and there is no other relativity, no spin–orbit coupling and no counterpoise correction. The second continuum is C-PCM, with 1.2 times the van der Waals radii (1.32 Å for H, and at least 2.4 Å for metals) and no surface tensions. The values in a vacuum are on the same structures. There most ions with two or more negative charges don't bind their last electrons, which only the basis holds in. CCSD(T) is a composite estimate of its basis limit in a vacuum, with ωB97M-V's solvation energy added: Hartree–Fock in quadruple zeta, MP2's correlation extrapolated from triple and quadruple zeta (both by PySCF), and Psi4's DLPNO-CCSD(T) less its local MP2 in triple zeta, with its normal cut-offs, but for a tight one on pairs and looser ones on triples. The bases are jun-cc-pV(n+d)Z for H, B to F and Al to Cl, cc-pwCVnZ for the d block, and aug-cc-pwCVnZ less its highest diffuse shell for the heavier p block, with core potentials from Cu on. The d block's outer cores and the heavier p block's d shells are correlated, and other cores are frozen. On 14 small reactions of ours, the local approximation was 0.014 eV (0.6% of their mean size) from canonical CCSD(T) on average, and at most 0.04 eV (3%), and bound every complex a little too weakly. ωB97M-V was repeated in def2-QZVPPD, as a check of the basis. Psi4 repeated ωB97M-V as a second code, with PCMSolver's IEF-PCM on the same spheres, in the median of five tilings. It began from PySCF's orbitals in a small basis, and took from PySCF SMD's surface tensions and any core potentials' integrals.", "charges_and_bond_orders": "Charges, Wiberg's bond orders (both in intrinsic atomic orbitals) and frontier levels are ωB97M-V's in SMD. Atoms are numbered by their lines in that point's own structure, and angles are in degrees.", "free_energies": "A free energy adds to each method's energy the zero-point and thermal terms of a rigid rotor and harmonic oscillator, with Grimme's free-rotor entropy for soft modes, at 1 mol/L. Each state is the lowest arrangement that was found for it, with no symmetry number or entropy of conformers, so values are for one bond. Changes of conformer and of hydrogen bonds, the moves of protons away from an intermediate's centre or within the reactants' and products' complexes, and a metal's uptake of water are all taken to be fast.", "barriers_and_rates": "The barrier is the largest rise in free energy along the path, from the separate reactants, their complex, or any intermediate that is reached before that rise's top. B3LYP-D4, with estimated thermal terms, judges which minima off the path are so reached. But where such a minimum seemed deep enough to raise the barrier, and its way in lay within about 30 kJ/mol of that top, ωB97M-V at 25 °C settles it for all methods. Every method's barrier is along the path that is lowest by ωB97M-V, which needn't be its own lowest. Rates are Eyring's, with no tunnelling or recrossing. The continuum is that of pure water at 25 °C at every temperature, which is a rough stand-in for a hot or concentrated bath, and its own entropy is counted in the energy. Bringing molecules together costs a gas's entropy here, so a barrier from the separate reactants probably grows too fast with temperature, by roughly 15 kJ/mol in 100 K, and these rates give no reliable activation energy."}, "known_errors": "These calculations missed their check against measurements, in every method. On 31 measured rates of molecules in water, ωB97M-V's barriers are 13 kJ/mol (17%) off on average, which is over a hundredfold in rate. It orders 49 of 53 clearly different pairs of molecules' rates rightly, but its differences are about as far off as the measured ones are large. Against 19 etch rates of Si, Ge and their compounds, each taken as one site's barrier, it's 27 kJ/mol (30%) off, and orders only 16 of 21 clear pairs rightly, so it doesn't predict selectivities. Its 22 activation energies are 30 kJ/mol (51%) too low on average. No molecule tested an oxidation, fluoride's attack on Si, or any bond of Si or Ge but Si–O, and nothing tested HfO₂, ZrO₂, a low-k film or any III–V compound but AlN. For Si–N bonds, ωB97M-V's barriers are 38 kJ/mol (40%) too low on average against six etch rates of silicon nitride, and they wrongly make it faster than silica in dilute HF. Water's own path also runs in such a bath, so a barrier above water's doesn't mean that this etchant slows the step. In our own tests, three new searches in place of the one, with an earlier and less thorough way of following them up, moved 102 barriers by 4 kJ/mol (6%) on average, 13 of them by over 10, and by at most 26. Converging and vibrating the structures again in a triple-zeta basis on every atom moved 21 smaller cases' barriers by 1.2 kJ/mol (1.4%) on average, and by at most 4. The forces leave out the grid's response. Adding it, on a finer grid, moved 34 structures' free energies by 0.3 kJ/mol on average (0.4% of a typical barrier), and by at most 3.", "separate_reactants": {"about": "The zero of every level is the cluster alone at 1 mol/L, and the etchant together with its waters at 1 mol/L, each in the continuum.", "cluster": {"centre": "Si2", "centre's_charge": 1.97, "centre's_neighbours": [{"atoms": "Si2–N5", "group": "NH(Si), which leaves", "length_ang": 1.689, "bond_order": 0.81, "charge": -1.22, "hydrogen_bonds_accepted": 0}, {"atoms": "Si2–O1", "group": "OH", "length_ang": 1.632, "bond_order": 0.77, "charge": -0.91, "hydrogen_bonds_accepted": 0, "angle_from_the_leaving_atom": 114}, {"atoms": "Si2–O3", "group": "OH", "length_ang": 1.63, "bond_order": 0.76, "charge": -0.91, "hydrogen_bonds_accepted": 0, "angle_from_the_leaving_atom": 106}, {"atoms": "Si2–F4", "group": "F", "length_ang": 1.616, "bond_order": 0.61, "charge": -0.59, "hydrogen_bonds_accepted": 0, "angle_from_the_leaving_atom": 113}], "highest_filled_eV": -10.157, "lowest_empty_eV": 0.668}, "etchant_with_its_waters": {"molecules": "OH⁻ + 3 H₂O", "highest_filled_eV": -9.85}}, "mechanism": "associative: the centre takes a new group, and the bond breaks afterwards", "lowest_path_found": [{"point": "the reactants' complex", "molecules": "Si₂H₅NO₂F⁻ + 4 H₂O", "free_energy_at_25_C_kJ_per_mol": {"ωB97M-V": -19.6, "PBE0-D3(BJ)": -22.2, "r²SCAN-D4": -25.1, "LC-ωPBE-D3(BJ)": -14.8, "CCSD(T)": -18.0, "ωB97M-V in C-PCM": -22.8}, "energy_without_thermal_terms_by_ωB97M-V_kJ_per_mol": -95.7, "centre": "Si2", "centre's_charge": 1.88, "centre's_neighbours": [{"atoms": "Si2–N5", "group": "NH(Si), which leaves", "length_ang": 1.723, "bond_order": 0.73, "charge": -1.22, "hydrogen_bonds_accepted": 0}, {"atoms": "Si2–O1", "group": "O", "length_ang": 1.583, "bond_order": 0.98, "charge": -1.09, "hydrogen_bonds_accepted": 2, "angle_from_the_leaving_atom": 115}, {"atoms": "Si2–O3", "group": "OH", "length_ang": 1.647, "bond_order": 0.72, "charge": -0.95, "hydrogen_bonds_accepted": 0, "angle_from_the_leaving_atom": 106}, {"atoms": "Si2–F4", "group": "F", "length_ang": 1.642, "bond_order": 0.57, "charge": -0.61, "hydrogen_bonds_accepted": 0, "angle_from_the_leaving_atom": 107}]}, {"point": "saddle 1", "what": "Between the two ends of its descents, Si2–O10 forms, H12 moves from O9 to O3 and H23 moves from O10 to O9.", "unstable_mode_per_cm": "138i", "that_mode_mostly_changes": ["Si2–O10", "O9–H23"], "free_energy_at_25_C_kJ_per_mol": {"ωB97M-V": 30.1, "PBE0-D3(BJ)": 32.6, "r²SCAN-D4": 24.7, "LC-ωPBE-D3(BJ)": 37.1, "CCSD(T)": 36.6, "ωB97M-V in C-PCM": 19.2}, "energy_without_thermal_terms_by_ωB97M-V_kJ_per_mol": -50.2, "centre": "Si2", "centre's_charge": 1.89, "centre's_neighbours": [{"atoms": "Si2–N5", "group": "NH(Si), which leaves", "length_ang": 1.722, "bond_order": 0.75, "charge": -1.2, "hydrogen_bonds_accepted": 0}, {"atoms": "Si2–O1", "group": "OH", "length_ang": 1.654, "bond_order": 0.74, "charge": -0.94, "hydrogen_bonds_accepted": 0, "angle_from_the_leaving_atom": 120}, {"atoms": "Si2–O3", "group": "OH", "length_ang": 1.646, "bond_order": 0.76, "charge": -0.96, "hydrogen_bonds_accepted": 0, "angle_from_the_leaving_atom": 120}, {"atoms": "Si2–F4", "group": "F", "length_ang": 1.671, "bond_order": 0.53, "charge": -0.64, "hydrogen_bonds_accepted": 0, "angle_from_the_leaving_atom": 96}, {"atoms": "Si2–O10", "group": "OH₂", "length_ang": 2.213, "bond_order": 0.24, "charge": -0.75, "hydrogen_bonds_accepted": 0, "angle_from_the_leaving_atom": 81}], "other_changing_bonds": [{"atoms": "O9–H23", "length_ang": 1.477, "bond_order": 0.23}, {"atoms": "O10–H23", "length_ang": 1.045, "bond_order": 0.62}]}, {"point": "intermediate 1", "what": "an adduct", "molecules": "Si₂H₇NO₃F⁻ + 3 H₂O", "free_energy_at_25_C_kJ_per_mol": {"ωB97M-V": -22.5, "PBE0-D3(BJ)": -14.9, "r²SCAN-D4": -21.4, "LC-ωPBE-D3(BJ)": -16.8, "CCSD(T)": -18.6, "ωB97M-V in C-PCM": -23.8}, "energy_without_thermal_terms_by_ωB97M-V_kJ_per_mol": -109.0, "centre": "Si2", "centre's_charge": 1.86, "centre's_neighbours": [{"atoms": "Si2–N5", "group": "NH(Si), which leaves", "length_ang": 1.753, "bond_order": 0.7, "charge": -1.18, "hydrogen_bonds_accepted": 1}, {"atoms": "Si2–O1", "group": "OH", "length_ang": 1.688, "bond_order": 0.69, "charge": -0.93, "hydrogen_bonds_accepted": 0, "angle_from_the_leaving_atom": 123}, {"atoms": "Si2–O3", "group": "OH", "length_ang": 1.699, "bond_order": 0.66, "charge": -0.89, "hydrogen_bonds_accepted": 1, "angle_from_the_leaving_atom": 121}, {"atoms": "Si2–F4", "group": "F", "length_ang": 1.778, "bond_order": 0.43, "charge": -0.66, "hydrogen_bonds_accepted": 0, "angle_from_the_leaving_atom": 87}, {"atoms": "Si2–O7", "group": "OH", "length_ang": 1.748, "bond_order": 0.56, "charge": -0.91, "hydrogen_bonds_accepted": 1, "angle_from_the_leaving_atom": 91}]}, {"point": "saddle 2", "what": "Between the two ends of its descents, H13 moves from O9 to N5.", "unstable_mode_per_cm": "1026i", "that_mode_mostly_changes": ["O9–H13", "N5–H13"], "free_energy_at_25_C_kJ_per_mol": {"ωB97M-V": 16.0, "PBE0-D3(BJ)": 14.8, "r²SCAN-D4": 5.2, "LC-ωPBE-D3(BJ)": 17.0, "CCSD(T)": 21.3, "ωB97M-V in C-PCM": 13.3}, "energy_without_thermal_terms_by_ωB97M-V_kJ_per_mol": -62.7, "centre": "Si2", "centre's_charge": 1.88, "centre's_neighbours": [{"atoms": "Si2–N5", "group": "NH₂(Si), which leaves", "length_ang": 1.907, "bond_order": 0.49, "charge": -1.05, "hydrogen_bonds_accepted": 0}, {"atoms": "Si2–O1", "group": "OH", "length_ang": 1.685, "bond_order": 0.69, "charge": -0.93, "hydrogen_bonds_accepted": 0, "angle_from_the_leaving_atom": 89}, {"atoms": "Si2–O3", "group": "OH", "length_ang": 1.694, "bond_order": 0.65, "charge": -0.89, "hydrogen_bonds_accepted": 1, "angle_from_the_leaving_atom": 87}, {"atoms": "Si2–F4", "group": "F", "length_ang": 1.739, "bond_order": 0.48, "charge": -0.66, "hydrogen_bonds_accepted": 0, "angle_from_the_leaving_atom": 175}, {"atoms": "Si2–O7", "group": "OH", "length_ang": 1.663, "bond_order": 0.73, "charge": -0.94, "hydrogen_bonds_accepted": 0, "angle_from_the_leaving_atom": 95}], "other_changing_bonds": [{"atoms": "N5–H13", "length_ang": 1.261, "bond_order": 0.47}, {"atoms": "O9–H13", "length_ang": 1.267, "bond_order": 0.39}]}, {"point": "intermediate 2", "what": "an adduct", "molecules": "Si₂H₈NO₃F + OH⁻ + 2 H₂O", "free_energy_at_25_C_kJ_per_mol": {"ωB97M-V": 11.1, "PBE0-D3(BJ)": 12.2, "r²SCAN-D4": 2.9, "LC-ωPBE-D3(BJ)": 13.5, "CCSD(T)": 16.8, "ωB97M-V in C-PCM": 8.3}, "energy_without_thermal_terms_by_ωB97M-V_kJ_per_mol": -73.5, "centre": "Si2", "centre's_charge": 1.89, "centre's_neighbours": [{"atoms": "Si2–N5", "group": "NH₂(Si), which leaves", "length_ang": 2.038, "bond_order": 0.38, "charge": -0.96, "hydrogen_bonds_accepted": 0}, {"atoms": "Si2–O1", "group": "OH", "length_ang": 1.655, "bond_order": 0.73, "charge": -0.95, "hydrogen_bonds_accepted": 0, "angle_from_the_leaving_atom": 92}, {"atoms": "Si2–O3", "group": "OH", "length_ang": 1.682, "bond_order": 0.68, "charge": -0.92, "hydrogen_bonds_accepted": 0, "angle_from_the_leaving_atom": 83}, {"atoms": "Si2–F4", "group": "F", "length_ang": 1.705, "bond_order": 0.5, "charge": -0.65, "hydrogen_bonds_accepted": 0, "angle_from_the_leaving_atom": 174}, {"atoms": "Si2–O7", "group": "OH", "length_ang": 1.656, "bond_order": 0.73, "charge": -0.95, "hydrogen_bonds_accepted": 0, "angle_from_the_leaving_atom": 91}]}, {"point": "saddle 3", "what": "Between the two ends of its descents, H21 moves from O1 to O8.", "unstable_mode_per_cm": "718i", "that_mode_mostly_changes": ["O8–H21", "O1–H21"], "free_energy_at_25_C_kJ_per_mol": {"ωB97M-V": 10.4, "PBE0-D3(BJ)": 12.5, "r²SCAN-D4": 2.9, "LC-ωPBE-D3(BJ)": 12.3, "CCSD(T)": 18.5, "ωB97M-V in C-PCM": 14.5}, "energy_without_thermal_terms_by_ωB97M-V_kJ_per_mol": -64.7, "note": "By ωB97M-V, with the thermal terms, it lies under a neighbouring minimum, and so is no barrier from that side.", "centre": "Si2", "centre's_charge": 1.87, "centre's_neighbours": [{"atoms": "Si2–N5", "group": "NH₂(Si), which leaves", "length_ang": 2.054, "bond_order": 0.35, "charge": -0.94, "hydrogen_bonds_accepted": 0}, {"atoms": "Si2–O1", "group": "OH", "length_ang": 1.613, "bond_order": 0.87, "charge": -1.04, "hydrogen_bonds_accepted": 0, "angle_from_the_leaving_atom": 92}, {"atoms": "Si2–O3", "group": "OH", "length_ang": 1.693, "bond_order": 0.64, "charge": -0.89, "hydrogen_bonds_accepted": 1, "angle_from_the_leaving_atom": 83}, {"atoms": "Si2–F4", "group": "F", "length_ang": 1.718, "bond_order": 0.5, "charge": -0.65, "hydrogen_bonds_accepted": 0, "angle_from_the_leaving_atom": 171}, {"atoms": "Si2–O9", "group": "OH", "length_ang": 1.681, "bond_order": 0.68, "charge": -0.93, "hydrogen_bonds_accepted": 0, "angle_from_the_leaving_atom": 84}], "other_changing_bonds": [{"atoms": "O1–H21", "length_ang": 1.17, "bond_order": 0.46}, {"atoms": "O8–H21", "length_ang": 1.255, "bond_order": 0.4}]}, {"point": "intermediate 3", "what": "an adduct", "molecules": "Si₂H₇NO₃F⁻ + 3 H₂O", "free_energy_at_25_C_kJ_per_mol": {"ωB97M-V": -11.5, "PBE0-D3(BJ)": -4.6, "r²SCAN-D4": -12.3, "LC-ωPBE-D3(BJ)": -9.3, "CCSD(T)": -6.7, "ωB97M-V in C-PCM": -6.1}, "energy_without_thermal_terms_by_ωB97M-V_kJ_per_mol": -82.8, "centre": "Si2", "centre's_charge": 1.86, "centre's_neighbours": [{"atoms": "Si2–N5", "group": "NH₂(Si), which leaves", "length_ang": 2.082, "bond_order": 0.33, "charge": -0.94, "hydrogen_bonds_accepted": 0}, {"atoms": "Si2–O1", "group": "OH", "length_ang": 1.685, "bond_order": 0.67, "charge": -0.92, "hydrogen_bonds_accepted": 0, "angle_from_the_leaving_atom": 83}, {"atoms": "Si2–O3", "group": "OH", "length_ang": 1.684, "bond_order": 0.69, "charge": -0.93, "hydrogen_bonds_accepted": 0, "angle_from_the_leaving_atom": 84}, {"atoms": "Si2–F4", "group": "F", "length_ang": 1.727, "bond_order": 0.5, "charge": -0.66, "hydrogen_bonds_accepted": 0, "angle_from_the_leaving_atom": 171}, {"atoms": "Si2–O7", "group": "O", "length_ang": 1.607, "bond_order": 0.86, "charge": -1.04, "hydrogen_bonds_accepted": 3, "angle_from_the_leaving_atom": 91}], "imaginary_modes_counted_as_real_per_cm": ["39i"]}, {"point": "saddle 4", "what": "Between the two ends of its descents, Si2–N5 breaks.", "unstable_mode_per_cm": "168i", "that_mode_mostly_changes": ["Si2–N5"], "free_energy_at_25_C_kJ_per_mol": {"ωB97M-V": -2.5, "PBE0-D3(BJ)": 4.6, "r²SCAN-D4": -3.3, "LC-ωPBE-D3(BJ)": 4.7, "CCSD(T)": 3.8, "ωB97M-V in C-PCM": -0.5}, "energy_without_thermal_terms_by_ωB97M-V_kJ_per_mol": -79.1, "centre": "Si2", "centre's_charge": 1.88, "centre's_neighbours": [{"atoms": "Si2–N5", "group": "NH₂(Si), which leaves", "length_ang": 2.333, "bond_order": 0.22, "charge": -0.97, "hydrogen_bonds_accepted": 0}, {"atoms": "Si2–O1", "group": "OH", "length_ang": 1.682, "bond_order": 0.67, "charge": -0.9, "hydrogen_bonds_accepted": 1, "angle_from_the_leaving_atom": 81}, {"atoms": "Si2–O3", "group": "OH", "length_ang": 1.673, "bond_order": 0.69, "charge": -0.92, "hydrogen_bonds_accepted": 0, "angle_from_the_leaving_atom": 80}, {"atoms": "Si2–F4", "group": "F", "length_ang": 1.696, "bond_order": 0.52, "charge": -0.64, "hydrogen_bonds_accepted": 0, "angle_from_the_leaving_atom": 171}, {"atoms": "Si2–O8", "group": "O", "length_ang": 1.589, "bond_order": 0.95, "charge": -1.09, "hydrogen_bonds_accepted": 2, "angle_from_the_leaving_atom": 87}]}, {"point": "the products' complex", "molecules": "SiH₂O₃F⁻ + SiH₅N + 3 H₂O", "free_energy_at_25_C_kJ_per_mol": {"ωB97M-V": -49.5, "PBE0-D3(BJ)": -50.9, "r²SCAN-D4": -56.6, "LC-ωPBE-D3(BJ)": -43.8, "CCSD(T)": -48.4, "ωB97M-V in C-PCM": -51.8}, "energy_without_thermal_terms_by_ωB97M-V_kJ_per_mol": -121.2, "centre": "Si2", "centre's_charge": 1.92, "centre's_neighbours": [{"atoms": "Si2–N5", "group": "NH₂(Si), which leaves", "length_ang": 3.662, "bond_order": 0, "charge": -1.01, "hydrogen_bonds_accepted": 1}, {"atoms": "Si2–O1", "group": "OH", "length_ang": 1.646, "bond_order": 0.73, "charge": -0.96, "hydrogen_bonds_accepted": 0}, {"atoms": "Si2–O3", "group": "OH", "length_ang": 1.642, "bond_order": 0.74, "charge": -0.96, "hydrogen_bonds_accepted": 0}, {"atoms": "Si2–F4", "group": "F", "length_ang": 1.638, "bond_order": 0.57, "charge": -0.61, "hydrogen_bonds_accepted": 0}, {"atoms": "Si2–O8", "group": "O", "length_ang": 1.58, "bond_order": 0.98, "charge": -1.1, "hydrogen_bonds_accepted": 2}]}], "barrier": {"at_25_C_kJ_per_mol": {"ωB97M-V": 49.7, "PBE0-D3(BJ)": 54.8, "r²SCAN-D4": 49.8, "LC-ωPBE-D3(BJ)": 51.8, "CCSD(T)": 54.6, "ωB97M-V in C-PCM": 42.1}, "range_over_the_methods_kJ_per_mol": 12.7, "that_range_as_percent_of_ωB97M-V's_barrier": 26, "by_ωB97M-V_it_runs": "from the reactants' complex to saddle 1", "its_parts_by_ωB97M-V_kJ_per_mol": {"energy_in_a_vacuum": 44.7, "the_continuum": 0.8, "zero_point_energy": -1.6, "thermal_enthalpy": -4.8, "minus_T_times_entropy": 10.7}, "the_same_rise_by_the_structures'_B3LYP-D4_kJ_per_mol": 61.7, "the_same_rise_in_repeats_kJ_per_mol": {"ωB97M-V/def2-QZVPPD": 50.7, "ωB97M-V by Psi4": 49.7}}, "rates": [{"celsius": 25, "barrier_by_ωB97M-V_kJ_per_mol": 49.7, "log10_of_the_rate_per_second_with_1_mol_per_L_of_etchant": {"ωB97M-V": 4.1, "PBE0-D3(BJ)": 3.2, "r²SCAN-D4": 4.1, "LC-ωPBE-D3(BJ)": 3.7, "CCSD(T)": 3.2, "ωB97M-V in C-PCM": 5.4}, "log10_of_the_dilute_rate_constant_from_the_separate_reactants_by_ωB97M-V_L_per_mol_s": 7.5}, {"celsius": 80, "barrier_by_ωB97M-V_kJ_per_mol": 51.3, "log10_of_the_rate_per_second_with_1_mol_per_L_of_etchant": {"ωB97M-V": 5.3, "PBE0-D3(BJ)": 4.5, "r²SCAN-D4": 5.3, "LC-ωPBE-D3(BJ)": 5.0, "CCSD(T)": 4.6, "ωB97M-V in C-PCM": 6.4}}], "net_reaction": {"about": "That bond's reaction with the neutral reagent, between separate molecules in the continuum with no explicit water, each at 1 mol/L but for water, which is pure. Against eight measured equilibria, ωB97M-V's net reactions are 28 kJ/mol (109%) too favourable for the four in which HF replaces a borate's OH, and 6 (47%) off on average for the rest.", "smiles": "O + O[Si](O)(F)N[SiH3] >> N[SiH3] + O[Si](O)(O)F", "free_energy_at_25_C_kJ_per_mol": {"ωB97M-V": -35.7, "PBE0-D3(BJ)": -33.5, "r²SCAN-D4": -38.8, "LC-ωPBE-D3(BJ)": -32.1, "CCSD(T)": -34.9, "ωB97M-V in C-PCM": -40.0}, "energy_without_thermal_terms_by_ωB97M-V_kJ_per_mol": -18.3}, "other_saddles_or_held_points": {"about": "These are the structures' own B3LYP-D4 energies, with no thermal terms, above the reactants' complex. None is on the paths above.", "list": [{"between": ["intermediate 3", "intermediate 1"], "is_a_saddle": true, "energy_kJ_per_mol": 61.1, "changing_bonds_ang": ["N–H 1.21", "O–H 1.32"]}, {"between": ["the products' complex", "intermediate 1"], "is_a_saddle": true, "energy_kJ_per_mol": 66.0, "changing_bonds_ang": ["Si–N 1.96", "N–H 1.20", "O–H 1.34", "O–H 1.65"]}]}, "starts_in_the_search": 10172, "series": ["Si–NHSiH₃, with OH or F on the centre, in which what changes is the number of F groups on the centre", "Si(OH)₂F–NHSiH₃ with each etchant"], "structures_ang": {"the separate cluster": ["O 1.959 0.740 -1.423", "Si 1.057 0.473 -0.090", "O 0.198 1.749 0.450", "F 2.207 0.160 1.001", "N -0.049 -0.793 -0.254", "Si -1.603 -1.010 0.503", "H 1.513 0.942 -2.260", "H 0.645 2.540 0.787", "H 0.229 -1.545 -0.888", "H -1.541 -0.565 1.915", "H -2.675 -0.238 -0.178", "H -1.939 -2.452 0.436"], "the reactants' complex": ["O 0.801 0.800 -1.549", "Si 0.570 -0.761 -1.421", "O 1.334 -1.520 -0.175", "F 1.211 -1.517 -2.729", "N -1.082 -1.240 -1.335", "Si -1.821 -2.346 -0.235", "O -0.894 0.939 2.136", "O -0.940 2.268 -0.243", "O 2.648 1.908 -0.025", "O 1.759 0.149 1.923", "H 1.959 1.517 -0.648", "H 1.500 -0.971 0.637", "H -1.726 -0.754 -1.960", "H -1.803 -1.865 1.176", "H -3.240 -2.519 -0.639", "H -1.151 -3.672 -0.243", "H -1.407 0.125 2.021", "H -1.789 2.211 -0.704", "H -0.301 1.706 -0.788", "H 2.141 0.857 1.350", "H 2.381 2.830 0.104", "H 0.829 0.440 2.079", "H -0.979 1.418 1.270"], "saddle 1": ["O -0.350 -2.024 0.539", "Si 0.010 -0.772 1.558", "O -1.177 0.341 1.808", "F -0.274 -1.643 2.955", "N 1.651 -0.395 1.921", "Si 2.820 0.572 1.098", "O -2.466 0.395 -2.390", "O -0.466 -1.406 -2.155", "O -1.614 1.764 -0.358", "O 0.487 0.407 -0.253", "H -0.399 -1.862 -0.428", "H -1.413 0.964 1.056", "H 1.975 -0.786 2.804", "H 3.237 0.057 -0.231", "H 2.460 2.005 0.955", "H 4.034 0.527 1.965", "H -3.340 0.050 -2.155", "H -1.251 -0.819 -2.331", "H -0.398 -2.018 -2.902", "H -2.190 0.988 -1.607", "H -1.536 2.727 -0.396", "H 0.511 -0.137 -1.063", "H -0.313 1.065 -0.391"], "intermediate 1": ["O 0.282 -1.378 -2.618", "Si 0.336 -0.725 -1.063", "O 1.881 -0.350 -0.462", "F 0.525 -2.367 -0.408", "N -1.088 -0.578 -0.052", "Si -1.986 -1.915 0.587", "O 0.117 0.899 -1.673", "O 0.014 0.479 2.505", "O -0.104 3.080 -0.123", "O 2.098 1.886 1.157", "H 0.406 -2.337 -2.625", "H 2.308 -1.104 -0.031", "H -1.643 0.262 -0.220", "H -3.289 -1.369 1.059", "H -1.323 -2.547 1.755", "H -2.287 -2.982 -0.402", "H 0.764 1.150 -2.347", "H 0.785 1.000 2.196", "H 1.399 2.456 0.766", "H 2.107 1.103 0.556", "H -0.860 2.952 0.470", "H -0.357 0.120 1.669", "H -0.086 2.264 -0.696"], "saddle 2": ["O -0.844 2.670 -0.312", "Si 0.138 1.391 -0.800", "O -0.399 0.257 -1.939", "F 0.775 2.361 -2.096", "N -0.682 0.294 0.528", "Si -2.332 -0.260 0.222", "O 1.667 1.284 -0.153", "O 2.349 -0.114 2.180", "O 0.661 -1.775 1.079", "O 0.706 -2.327 -1.569", "H -0.699 3.473 -0.833", "H -0.226 0.527 -2.853", "H -0.021 -0.745 0.795", "H -3.127 0.703 -0.575", "H -2.292 -1.564 -0.474", "H -3.004 -0.446 1.534", "H 1.822 0.802 0.688", "H 3.259 -0.422 2.062", "H 0.306 -1.470 -1.824", "H 0.726 -2.254 -0.578", "H 0.118 -2.331 1.656", "H -0.665 0.811 1.413", "H 1.765 -0.865 1.849"], "intermediate 2": ["O 0.488 -1.731 1.080", "Si -0.797 -1.669 0.039", "O -0.650 -2.263 -1.527", "F -1.385 -3.168 0.599", "N -0.093 0.043 -0.813", "Si 1.375 -0.112 -1.825", "O -2.184 -0.893 0.507", "O -2.295 1.820 0.823", "O 2.042 0.407 1.686", "O 0.243 2.124 1.091", "H 1.077 -0.949 1.221", "H -0.891 -3.198 -1.604", "H -0.857 0.382 -1.410", "H 2.224 -1.205 -1.312", "H 2.121 1.167 -1.749", "H 0.966 -0.361 -3.222", "H -2.214 0.094 0.564", "H -2.727 1.999 1.671", "H -1.299 2.016 0.972", "H 1.386 1.169 1.464", "H 2.853 0.598 1.192", "H 0.042 0.807 -0.103", "H 0.575 2.922 0.655"], "saddle 3": ["O 1.766 -0.109 -1.099", "Si 0.264 -0.038 -1.683", "O -0.863 -1.238 -1.285", "F 0.614 -0.798 -3.184", "N -0.447 0.856 0.024", "Si -2.224 0.930 0.235", "O -0.388 -2.533 1.181", "O 2.578 0.751 1.017", "O -0.293 1.356 -2.438", "O 0.963 -0.540 2.575", "H -0.200 1.325 -3.401", "H -0.948 -1.923 -1.965", "H -0.033 1.794 0.051", "H -2.888 1.037 -1.077", "H -2.542 2.131 1.045", "H -2.647 -0.284 0.960", "H 0.545 0.102 3.168", "H -0.581 -2.122 0.312", "H 3.499 0.465 1.096", "H 1.649 -0.018 2.030", "H 2.150 0.315 -0.079", "H -0.035 0.361 0.826", "H 0.059 -1.820 1.690"], "intermediate 3": ["O 0.609 -0.078 -2.160", "Si -0.634 -0.312 -1.047", "O -2.160 0.282 -1.438", "F -1.001 -1.872 -1.691", "N -0.241 1.676 -0.573", "Si 1.471 2.093 -0.271", "O -0.306 -0.768 0.459", "O -1.778 -2.638 1.576", "O 1.982 -2.021 0.871", "O -0.026 0.779 2.545", "H 1.117 -1.539 0.695", "H -2.746 -0.404 -1.790", "H -0.825 1.892 0.241", "H 2.047 2.537 -1.558", "H 1.529 3.209 0.704", "H 2.203 0.930 0.261", "H -0.844 1.291 2.621", "H 2.658 -1.331 0.805", "H -1.855 -3.361 0.937", "H -0.614 2.249 -1.337", "H 0.793 -0.865 -2.693", "H -1.218 -1.942 1.109", "H -0.161 0.194 1.733"], "saddle 4": ["O -0.578 1.709 -0.907", "Si 0.823 0.779 -0.930", "O 2.008 1.234 0.160", "F 1.506 1.602 -2.246", "N -0.131 -0.023 1.043", "Si -0.023 1.010 2.462", "O 1.648 -2.571 0.181", "O 0.765 -0.718 -1.462", "O -1.496 -2.023 -1.559", "O -2.986 0.259 -0.948", "H -0.599 2.375 -1.611", "H 2.709 1.768 -0.241", "H 0.359 -0.915 1.162", "H -0.220 2.424 2.074", "H 1.307 0.819 3.080", "H -1.066 0.660 3.464", "H 2.569 -2.359 0.389", "H 1.357 -1.856 -0.468", "H -1.463 -2.655 -0.826", "H -1.090 -0.255 0.774", "H -0.615 -1.522 -1.511", "H -2.568 -0.609 -1.154", "H -2.215 0.865 -0.927"], "the products' complex": ["O 0.895 0.336 -2.175", "Si 1.645 -0.386 -0.900", "O 2.302 0.805 0.020", "F 2.985 -1.077 -1.542", "N 0.444 1.654 1.894", "Si -1.025 2.160 1.111", "O -1.297 -0.926 -3.213", "O 0.773 -1.458 -0.134", "O 0.315 -1.340 2.465", "O -1.743 -1.838 -0.697", "H 0.138 -0.141 -2.598", "H 1.677 1.189 0.701", "H 0.867 2.326 2.537", "H -2.151 2.457 2.039", "H -1.446 1.068 0.203", "H -0.736 3.389 0.331", "H -1.091 -1.682 -3.783", "H -1.566 -1.321 -2.342", "H 1.081 -1.721 2.917", "H 0.400 0.734 2.352", "H 0.535 -1.397 1.486", "H -0.772 -1.683 -0.452", "H -2.231 -1.148 -0.221"]}, "run_times": ["search by a learned potential (OrbMol-v2) plus a model of solvation, 3 runs (11 to 23 atoms): 90 to 1,287 s each on 16 vCPUs (AMD EPYC, Intel Xeon).", "convergence of saddles, with the descents to their ends, by B3LYP-D4 in C-PCM water, in PySCF, 6 runs (23 atoms): 427 to 572 s each on 8 vCPUs (AMD EPYC).", "relaxation of the lowest candidates by B3LYP-D4 in C-PCM water, in PySCF, 5 runs (23 atoms): 275 to 321 s each on 8 vCPUs (AMD EPYC).", "vibrations by B3LYP-D4 in C-PCM water, in PySCF, 9 runs (23 atoms): 433 to 680 s each on 16 vCPUs (AMD EPYC, Intel Xeon).", "relaxation of the lowest candidates by B3LYP-D4 in C-PCM water, in PySCF, 5 runs (3 to 12 atoms): 17 to 185 s each on 4 vCPUs (AMD EPYC).", "vibrations by B3LYP-D4 in C-PCM water, in PySCF, 5 runs (3 to 12 atoms): 7 to 370 s each on 4 vCPUs (AMD EPYC).", "search by a learned potential (OrbMol-v2) plus a model of solvation, 3 runs (3 to 8 atoms): 10 to 142 s each on 4 vCPUs (AMD EPYC).", "def2-TZVPD single points in PySCF, in four functionals in SMD water, and in ωB97M-V also in C-PCM and a vacuum, 14 runs (3 to 23 atoms): 18 to 948 s each on 4 vCPUs (AMD EPYC, Intel Xeon).", "ωB97M-V/def2-QZVPPD single point in SMD water, in PySCF, 9 runs (23 atoms): 261 to 337 s each on 8 vCPUs (AMD EPYC, Intel Xeon).", "ωB97M-V/def2-QZVPPD single point in SMD water, in PySCF, 2 runs (11 to 12 atoms): 61 to 86 s each on 4 vCPUs (AMD EPYC)."]}